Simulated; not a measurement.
{"formula": "Ba4FeGa2S6F4", "space_group": "Pnma", "property": "refractive index and optical absorption", "method": {"name": "r²SCAN by independent particles, moved to HSE06's gap, without excitons, local fields, phonons or spin–orbit coupling", "program": "dft", "known_error": "We have no test on magnets, and in our tests on 54 other crystals with direct gaps over 1.2 eV, it missed the refractive index measured below the gap by 3% on average."}, "notes": ["The onsets share the error of HSE06's gap. In our tests on 44 magnetic insulators of 3d metals, HSE06 missed the measured gap, mostly an edge of absorption, by 0.7 eV on average, and was usually too wide.", "Coordinates of k are in the reciprocal axes of the conventional cell.", "The remaining notes are on the crystal's structure and ground state.", "r²SCAN can choose the wrong magnetic order, or give one to a crystal that really has none."], "caution": "Some of these results are doubtful; see the notes after them.", "structure": {"cell": {"a": 12.661, "b": 18.922, "c": 6.113}, "sites": [["Ba", "8d", 0.002, 0.0785, 0.2431], ["Ba", "8d", 0.2482, 0.0785, 0.733], ["Fe", "4c", 0.375, 0.25, 0.9974], ["Ga", "4c", 0.0484, 0.25, 0.8634], ["Ga", "4c", 0.2025, 0.25, 0.3607], ["S", "4c", 0.0295, 0.25, 0.2408], ["S", "4c", 0.2208, 0.25, 0.7381], ["S", "8d", 0.0232, 0.6513, 0.2748], ["S", "8d", 0.2266, 0.6514, 0.7204], ["F", "8d", 0.1247, 0.501, 0.4902], ["F", "8d", 0.1255, 0.0019, 0.9902]], "relaxed_in": "r²SCAN", "starting_structure": "a measured one from the Crystallography Open Database"}, "values": {"refractive_index_at_long_wavelengths": 1.97, "electronic_permittivity": 3.87, "refractive_index_at_589_nm": 2.01, "refractive_index_at_589_nm_by_polarisation": {"along a": 2.02, "along b": 1.97, "along c": 2.04}, "birefringence_at_long_wavelengths": 0.052, "birefringence_at_589_nm": 0.063, "abbe_number": 30, "onset_of_direct_absorption_at_1_per_μm_eV": 3.35, "onset_above_band_gap_eV": 0.0, "onset_of_direct_absorption_at_10_per_μm_eV": 5.03, "direct_absorption_at_589_nm_per_μm": 0, "efficiency_of_an_ideal_solar_cell_0.5_μm_thick_by_direct_absorption_percent": 1.1}, "ground_state": {"method": "r²SCAN", "program": "dft", "energy_above_hull_meV_per_atom": 0, "magnetic_order": "ferromagnetic", "kind_of_order_is_decided_in_this_method": false}, "notes_on_the_results": {"notes": ["Every transition is moved up by 2.36 eV, which makes the least direct gap 3.35 eV, as in HSE06. That is also its band gap.", "The transition across r²SCAN's least direct gap, at the zone-boundary point k = (0, 0, 0.5), is weak: its Kane energy 2|p|²/m is 0.08 eV, as a mean over polarisations (0.22 along a, 0.00 along b and 0.01 along c). Several states lie at each end, and the Kane energy is summed over those at one end. The first transition at that point whose mean Kane energy is 1 eV or more lies 1.86 eV higher.", "Some polarisation reaches 1 per μm at 3.35 eV, but from 3.62 to 4.60 eV none does, and only at 4.80 eV do they all. By axis, it is first reached at 3.35 eV along a, 4.80 eV along b and 3.36 eV along c. In between, the strongest absorption falls back to 0.00 per μm, at 4.02 eV.", "Up to 10 eV, the mean ε₂, smoothed by 0.1 eV, has peaks of 1.1 at 5.1 eV and 7.4 at 9.0 eV.", "The shift exceeds the gap that it corrects, so the strength of the absorption near the edge is uncertain. Where that absorption is strong, the index is uncertain too, even at long wavelengths. In a magnet one shift for all transitions is crude, and those within an ion's own shell, which colour many such crystals, are missing.", "A weaker band lies below the main absorption, and the onset at 1 per μm may be either's.", "The remaining notes are on the crystal's structure and ground state.", "The magnetic order is undecided, since the lowest states are too close to rank with confidence.", "Without a U, the gap in r²SCAN of a compound with moments on an open d shell can be several times too narrow."]}, "run_times": {"this_property": ["HSE06 single point (68 atoms, 4 k-points, spin-polarised): 2.3 min on 32 vCPUs (AMD EPYC).", "r²SCAN single point with independent-particle optics (68 atoms, 24 k-points, 674 bands, k·p interpolation between the k-points, spin-polarised): 7.1 min on 16 vCPUs (AMD EPYC).", "r²SCAN single point with independent-particle optics (68 atoms, 24 k-points, 1 k-point for the optics, 195 empty bands, spin-polarised): 9.7 min on 16 vCPUs (AMD EPYC).", "Together these used 5.7 vCPU-hours."]}}